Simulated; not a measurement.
{"formula": "KHTeOF4", "space_group": "P2_1", "property": "Seebeck coefficient against doping and temperature", "of": {"carriers": "electrons"}, "method": {"name": "Boltzmann equation at a constant relaxation time, on r²SCAN's bands with spin–orbit coupling", "program": "The DFT code and BoltzTraP2 26.3.1", "known_error": "In our only tests with gaps over 1 eV in r²SCAN, on three oxides and TiCoSb, whose gaps reach 2.2 eV, it fell short of all 14 measured coefficients, typically by a third."}, "notes": ["BoltzTraP2 interpolated the bands from 187 k-points that symmetry leaves distinct, and misses further points near the edges by about 1 meV.", "Each mass is that of one parabolic band with as many electrons and the same conductivity or Seebeck coefficient.", "The values without an axis are for grains of all orientations side by side. In so low a symmetry the axes are the conductivity's principal ones, which are found anew at each doping and temperature.", "While one sign of carrier conducts, the coefficient depends on how the relaxation time changes with energy, and not on its length. The second set of values has scattering in proportion to the density of states, which in doped crystals missed measurements by more, nearly always falling short, and sometimes had the wrong sign.", "The highest power factor is sought among the dopings of 10¹⁷ to 10²¹ per cm³ that give the coefficient the carriers' own sign, and leave the Fermi level within 0.5 eV of the gap.", "Doping only moves the Fermi level in the static crystal's bands, which is crude at 10²¹ per cm³. Phonon drag and polarons are left out, and whether the crystal can be so doped or so heated isn't calculated.", "The remaining notes are on the crystal's structure and ground state.", "The gap of a halide in r²SCAN is typically 25 to 35% too narrow, by our tests."], "caution": "The crystal's structure or ground state is in some doubt; see the notes after the results.", "structure": {"cell": {"a": 4.965, "b": 6.824, "c": 7.575, "beta": 105.94}, "sites": [["K", "2a", 0.1686, 0, 0.2911], ["H", "2a", 0.25, 0.4582, 0.3713], ["Te", "2a", 0.4436, 0.9358, 0.8294], ["O", "2a", 0.4304, 0.393, 0.3844], ["F", "2a", 0.0866, 0.0158, 0.6321], ["F", "2a", 0.1722, 0.3418, 0.0387], ["F", "2a", 0.3389, 0.6509, 0.7809], ["F", "2a", 0.4009, 0.7038, 0.179]], "relaxed_in": "r²SCAN", "starting_structure": "a calculated one from the Materials Project"}, "values": {"net_doping_per_cm3": [1e+18, 1e+19, 1e+20, 1e+21], "seebeck_coefficient_microvolt_per_K": {"300 K": [-561, -364, -178, -58], "600 K": [-658, -460, -267, -103], "900 K": [-714, -515, -319, -136]}, "seebeck_coefficient_with_scattering_by_density_of_states_microvolt_per_K": {"300 K": [-506, -310, -130, 18], "600 K": [-592, -394, -200, -24], "900 K": [-646, -447, -250, -64]}, "seebeck_coefficient_by_axis_microvolt_per_K": {"best conducting": {"300 K": [-558, -361, -175, -61], "600 K": [-654, -456, -263, -103], "900 K": [-710, -512, -316, -133]}, "second": {"300 K": [-558, -361, -174, -54], "600 K": [-652, -454, -261, -93], "900 K": [-704, -506, -309, -123]}, "third": {"300 K": [-583, -386, -206, -62], "600 K": [-689, -491, -296, -125], "900 K": [-747, -549, -352, -169]}}, "conductivity_over_relaxation_time_1e18_per_ohm_m_s": {"300 K": [0.02, 0.2, 1.9, 14], "600 K": [0.016, 0.16, 1.5, 11], "900 K": [0.012, 0.12, 1.1, 8.8]}, "conductivity_over_relaxation_time_by_axis_1e18_per_ohm_m_s": {"best conducting": {"300 K": [0.027, 0.27, 2.6, 18], "600 K": [0.021, 0.21, 2.0, 15], "900 K": [0.015, 0.15, 1.5, 11]}, "second": {"300 K": [0.026, 0.25, 2.5, 17], "600 K": [0.02, 0.2, 1.9, 14], "900 K": [0.014, 0.14, 1.4, 10]}, "third": {"300 K": [0.0066, 0.066, 0.69, 7.5], "600 K": [0.0068, 0.068, 0.68, 6.0], "900 K": [0.0057, 0.057, 0.56, 4.9]}}, "fermi_level_above_the_conduction_band_bottom_eV": {"300 K": [-0.1, -0.04, 0.03, 0.17], "600 K": [-0.27, -0.15, -0.02, 0.14], "900 K": [-0.47, -0.29, -0.11, 0.1]}, "conductivity_mass_in_electron_masses": {"300 K": [1.4, 1.4, 1.5, 2.0], "600 K": [1.8, 1.8, 1.8, 2.5], "900 K": [2.4, 2.4, 2.5, 3.2]}, "seebeck_mass_in_electron_masses": {"300 K": [1.7, 1.7, 1.7, 2.0], "600 K": [1.8, 1.8, 1.8, 1.9], "900 K": [1.8, 1.8, 1.8, 1.8]}, "highest_power_factor_over_relaxation_time_1e10_W_per_m_K2_s": {"300 K": 6.4, "600 K": 15, "900 K": 18}, "doping_at_that_power_factor_per_cm3": {"300 K": 2e+20, "600 K": 4e+20, "900 K": 5e+20}, "seebeck_coefficient_at_that_power_factor_microvolt_per_K": {"300 K": -129, "600 K": -162, "900 K": -182}, "gap_of_these_bands_eV": 5.74}, "ground_state": {"method": "r²SCAN", "program": "dft", "energy_above_hull_meV_per_atom": 0, "magnetic_order": "none"}, "notes_on_the_results": {"notes": ["The bands have a gap of 5.74 eV, against a gap of 5.83 eV without spin–orbit coupling.", "Within 0.3 eV of their bottom, the conduction bands have minima at the zone-boundary point k = (0, 0, 0.5) (one valley), at the zone-boundary point k = (0.5, 0, 0) (one valley, 0.17 eV higher) and at the zone-boundary point k = (0, 0.5, 0.5) (one valley, 0.26 eV higher). Here k is in the reciprocal axes of the conventional cell. Valleys with a barrier of under 15 meV between them count as one.", "The remaining notes are on the crystal's structure and ground state.", "The crystal's relaxation moved far from the starting structure."]}, "run_times": {"this_property": ["r²SCAN+SOC single point with band energies, 3 runs (16 atoms, 40 k-points): from 14 s (bands at 5 k-points) to 37 s (bands at 170 k-points) on 16 vCPUs, summing to 76 s.", "BoltzTraP2, band interpolation and Boltzmann transport (16 atoms, 16 bands, 187 irreducible k-points): 5 s on 4 vCPUs (AMD EPYC).", "BoltzTraP2, band interpolation and search for valleys (16 atoms, 16 bands, 187 irreducible k-points): 2 s on 4 vCPUs (AMD EPYC).", "Together these used 21 vCPU-minutes."]}}